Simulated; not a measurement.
{"material": "amorphous Zr₄₀La₃₁Hf₂₉ oxynitride with 6% N", "family": "amorphous high-κ oxides", "design": {"base": "Zr", "second": "Hf", "second_percent": 29, "third": "La", "third_percent": 31, "fourth": null, "fourth_percent": 0, "nitrogen": 6}, "nominal_atomic_percent": {"Hf": 10.39, "La": 11.11, "N": 3.85, "O": 60.32, "Zr": 14.33}, "method": "One cell of this glass, which learned potentials quenched from the melt and DFT then relaxed. One cell's values scatter about the glass's. Springs kept the hot anions from pairing. So fast a quench leaves more disorder than a real glass has, and the composition may really crystallise or unmix. VASP then calculated the cells in r²SCAN+rVV10 at one k-point, without spin. A cell counts as relaxed if no force is over 0.15 eV/Å. A learned potential proposes how the ions follow a strain or a field, and directions in which it slides are pinned. That can leave one cell's modulus a fifth too high. The moduli are Voigt's averages, an upper bound. Neighbours are counted within 1.32 times the cation's usual distance to its three nearest anions, and their means are over the cations. The mean bond length averages each kind of bond's median. The formation energy is from the elements' crystals and molecules, whose runs had their own cutoff and k-meshes, with no correction. The electrons' responses are plain r²SCAN's. The spectrum is of independent electrons on a finer mesh, with the empty bands raised by HSE06's shift. Tauc's line is fitted where α is 30,000 to 200,000 per cm, and no gap is given where it ends well below the cells' lowest transitions. The index is at 633 nm, from ε∞ in a finite field, with that spectrum's dispersion.", "check_against_measurements": {"summary": "Against measurements on dense films and bulk glasses of oxides and oxynitrides, this method's mean error, and its root-mean-square error in a change, were: density 1% low and 5% (45 cases); Young's modulus 18% low and 21% (29 cases); index 1% high and 3% (34 cases); dielectric constant κ 3% low and 37% (76 cases); Tauc gap 13% low and 23% (31 cases, and 1 with no value). Over amorphous materials of all sorts, they were 1% high and 2% for 50 bond lengths, and 1% high and 13% for 53 coordination numbers. No formation energy or thermal conductivity was compared.", "properties": {"density": {"bar": "met", "least_change_taken_as_resolved": "12%"}, "Young's modulus": {"bar": "missed, with an error in a change of 21% (23% among films), against a bar of 11% and 64% for predicting no change", "least_change_taken_as_resolved": "26%"}, "refractive index": {"bar": "missed, with an error in a change of 4.1% among films, against a bar of 3.5% and 19% for predicting no change", "least_change_taken_as_resolved": "7%"}, "dielectric constant κ": {"bar": "missed, with an error in a change of 37% (45% among films), against a bar of 15% and 90% for predicting no change", "least_change_taken_as_resolved": "57%"}, "Tauc gap": {"bar": "missed, with an error in a change of 23%, against a bar of 9% and 39% for predicting no change", "least_change_taken_as_resolved": "26%"}, "mean bond length": {"bar": "missed, with an error in a change of 2.7% among films, against a bar of 2% and 22% for predicting no change", "least_change_taken_as_resolved": "4%"}, "mean coordination number": {"bar": "missed, with an error in a change of 13% (15% among films), against a bar of 10% and 69% for predicting no change", "least_change_taken_as_resolved": "17%"}}}, "known_limit": "In the comparison with measurements, five of nine films with much La or Zr had a calculated κ of 1.6 to 1.8 times the measured one, though two of LaLuO₃ had a third too little. So a rise in κ that comes from adding either may not be real.", "atoms_in_the_cell": {"Hf": 10, "La": 12, "N": 4, "O": 60, "Zr": 14}, "density_g_per_cm3": 6.622, "youngs_modulus_gpa": 123.793, "mean_coordination": 6.278, "mean_bond_length_angstrom": 2.249, "formation_energy_ev_per_atom": -3.586, "static_dielectric_constant": 20.251, "refractive_index": 2.122, "tauc_gap_ev": 4.46, "bulk_modulus_gpa": 113.14, "shear_modulus_gpa": 46.975, "electronic_dielectric_constant": 4.342, "hse06_gap_between_levels_at_gamma_ev": 4.388, "failures": [], "structure_from_the_learned_potential": {"cubic_cell_side_angstrom": 11.312, "positions_angstrom": {"Hf": [[5.566, 0.319, 3.546], [4.598, 3.334, 1.699], [6.592, 8.64, 3.617], [10.31, 10.498, 9.757], [0.647, 11.013, 2.001], [10.236, 9.513, 4.163], [5.973, 6.247, 0.622], [9.041, 1.953, 3.238], [6.649, 4.874, 8.704], [1.202, 3.136, 3.07]], "La": [[2.49, 9.103, 4.065], [8.122, 10.522, 1.168], [7.279, 1.084, 9.147], [2.287, 10.878, 8.683], [10.815, 2.135, 0.072], [1.441, 8.374, 0.312], [3.852, 7.586, 9.069], [4.457, 10.935, 0.418], [0.099, 7.748, 6.999], [9.68, 5.702, 9.895], [7.227, 8.783, 9.229], [11.072, 6.407, 2.647]], "N": [[10.742, 2.825, 4.161], [5.795, 10.007, 2.323], [4.899, 5.539, 7.696], [5.698, 4.71, 10.55]], "O": [[0.575, 10.754, 4.167], [5.869, 2.255, 0.022], [9.032, 10.854, 8.224], [7.7, 1.481, 6.673], [5.678, 7.76, 10.74], [7.17, 7.038, 4.973], [2.45, 10.085, 1.926], [2.126, 7.226, 2.548], [9.047, 2.991, 1.497], [0.339, 10.711, 0.034], [5.154, 1.975, 5.054], [0.34, 9.306, 8.819], [8.004, 3.311, 4.524], [8.011, 5.617, 0.415], [3.714, 1.122, 9.945], [1.192, 5.08, 3.87], [2.606, 3.895, 9.044], [7.802, 6.5, 8.873], [6.703, 6.926, 2.459], [5.856, 4.813, 4.964], [9.353, 5.53, 4.128], [4.383, 5.574, 1.821], [3.9, 10.946, 4.765], [6.56, 10.666, 10.628], [4.071, 0.388, 7.264], [6.534, 10.534, 7.67], [10.706, 2.747, 6.847], [7.896, 4.388, 6.948], [1.139, 1.622, 1.68], [7.344, 0.965, 2.908], [9.112, 0.704, 10.7], [2.43, 3.212, 6.587], [5.62, 8.161, 7.395], [5.792, 2.921, 8.202], [9.176, 9.116, 10.582], [6.594, 10.315, 5.048], [11.126, 9.004, 2.26], [3.454, 6.113, 5.359], [8.254, 3.647, 9.753], [0.085, 6.401, 0.013], [0.402, 1.182, 9.31], [6.48, 4.093, 2.145], [3.233, 3.647, 3.16], [4.505, 1.376, 2.213], [9.485, 9.207, 6.034], [10.0, 0.443, 2.189], [10.447, 5.644, 7.054], [8.503, 9.162, 3.194], [1.394, 0.922, 6.869], [4.8, 8.32, 4.767], [3.225, 3.529, 0.241], [2.71, 6.514, 10.794], [0.731, 4.238, 1.347], [3.102, 9.169, 7.153], [0.113, 3.939, 9.754], [9.519, 0.32, 4.877], [1.838, 1.642, 4.354], [0.257, 8.04, 4.722], [1.925, 6.468, 7.905], [3.14, 9.434, 10.348]], "Zr": [[7.342, 5.344, 3.708], [3.3, 1.463, 5.761], [8.195, 10.817, 6.344], [3.093, 5.693, 3.403], [0.054, 1.237, 5.331], [7.461, 3.608, 0.319], [5.446, 6.699, 5.95], [4.898, 9.955, 6.483], [4.347, 2.982, 9.857], [1.656, 4.871, 10.923], [0.895, 2.706, 8.164], [6.596, 3.008, 6.064], [3.013, 5.057, 7.133], [9.674, 4.313, 5.835]]}}, "structure_relaxed_by_dft": {"cubic_cell_side_angstrom": 11.294, "positions_angstrom": {"Hf": [[5.555, 0.32, 3.531], [4.592, 3.305, 1.7], [6.588, 8.611, 3.609], [10.302, 10.502, 9.741], [0.671, 11.016, 2.018], [10.226, 9.501, 4.16], [5.932, 6.249, 0.613], [9.015, 1.962, 3.225], [6.65, 4.868, 8.685], [1.212, 3.146, 3.076]], "La": [[2.49, 9.061, 4.056], [8.141, 10.492, 1.163], [7.272, 1.096, 9.138], [2.282, 10.865, 8.663], [10.809, 2.121, 0.086], [1.422, 8.384, 0.298], [3.84, 7.572, 9.052], [4.453, 10.883, 0.41], [0.114, 7.732, 7.001], [9.668, 5.679, 9.894], [7.238, 8.796, 9.214], [11.072, 6.397, 2.659]], "N": [[10.719, 2.836, 4.156], [5.794, 9.979, 2.312], [4.877, 5.521, 7.68], [5.691, 4.704, 10.528]], "O": [[0.586, 10.736, 4.157], [5.848, 2.26, 0.021], [8.992, 10.801, 8.229], [7.704, 1.489, 6.661], [5.668, 7.777, 10.716], [7.162, 7.022, 4.973], [2.455, 10.064, 1.917], [2.136, 7.202, 2.532], [9.052, 3.003, 1.488], [0.335, 10.71, 0.051], [5.15, 1.965, 5.02], [0.34, 9.267, 8.832], [7.986, 3.309, 4.523], [7.98, 5.61, 0.428], [3.698, 1.121, 9.922], [1.214, 5.074, 3.897], [2.594, 3.886, 9.024], [7.794, 6.5, 8.857], [6.68, 6.907, 2.449], [5.808, 4.803, 4.934], [9.342, 5.524, 4.099], [4.383, 5.536, 1.811], [3.888, 10.923, 4.748], [6.563, 10.66, 10.613], [4.08, 0.386, 7.249], [6.523, 10.519, 7.646], [10.692, 2.753, 6.834], [7.865, 4.409, 6.92], [1.148, 1.637, 1.684], [7.321, 0.98, 2.879], [9.099, 0.709, 10.683], [2.433, 3.194, 6.571], [5.594, 8.158, 7.39], [5.785, 2.927, 8.176], [9.17, 9.11, 10.588], [6.583, 10.302, 5.032], [11.106, 8.998, 2.253], [3.425, 6.142, 5.372], [8.228, 3.629, 9.737], [0.102, 6.393, 11.284], [0.344, 1.138, 9.266], [6.463, 4.058, 2.154], [3.243, 3.63, 3.173], [4.477, 1.343, 2.196], [9.491, 9.208, 6.035], [9.995, 0.461, 2.181], [10.432, 5.634, 7.066], [8.5, 9.121, 3.191], [1.395, 0.911, 6.855], [4.792, 8.307, 4.749], [3.223, 3.526, 0.238], [2.748, 6.509, 10.815], [0.751, 4.258, 1.365], [3.066, 9.158, 7.108], [0.113, 3.904, 9.755], [9.502, 0.312, 4.849], [1.823, 1.64, 4.341], [0.271, 8.025, 4.71], [1.909, 6.445, 7.953], [3.128, 9.427, 10.312]], "Zr": [[7.323, 5.329, 3.695], [3.291, 1.447, 5.741], [8.178, 10.807, 6.334], [3.111, 5.677, 3.409], [0.049, 1.246, 5.317], [7.442, 3.607, 0.33], [5.43, 6.686, 5.95], [4.882, 9.938, 6.464], [4.33, 2.985, 9.838], [1.67, 4.877, 10.908], [0.886, 2.694, 8.155], [6.567, 3.005, 6.054], [2.99, 5.05, 7.114], [9.654, 4.307, 5.823]]}}, "run_times": ["melt and quench on the learned potential PET-MAD-S 1.6 (with VASP's single points, to correct its pressure), 6 runs (98 to 103 atoms): 7,478 to 10,965 s each on 4 vCPUs (AMD EPYC).", "r²SCAN+rVV10 relaxation in VASP, 6 runs (98 to 103 atoms): 790 to 3,066 s each on 16 vCPUs (AMD EPYC, Intel Xeon).", "r²SCAN response to a field in VASP, 4 runs (98 to 103 atoms): 4,301 to 6,452 s each on 16 vCPUs (AMD EPYC).", "r²SCAN+rVV10 force constants in VASP, 4 runs (98 to 103 atoms): 1,007 to 1,150 s each on 16 vCPUs (AMD EPYC, Intel Xeon).", "r²SCAN+rVV10 elastic constants in VASP, 6 runs (98 to 103 atoms): 1,747 to 3,511 s each on 16 vCPUs (AMD EPYC, Intel Xeon).", "HSE06 levels in VASP, 4 runs (98 to 103 atoms): 302 to 680 s each on 16 vCPUs (AMD EPYC, Intel Xeon).", "r²SCAN optical spectrum in VASP, 4 runs (98 to 103 atoms): 1,311 to 1,864 s each on 16 vCPUs (AMD EPYC)."]}